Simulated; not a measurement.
{"formula": "YAcPuO6", "space_group": "P-31c", "property": "magnetic ground state among collinear orders", "method": {"name": "r²SCAN+U (U = 1 eV on Pu)", "program": "dft", "known_error": "Our tests don't give its error for the magnetic order of a compound of Np or Pu, and it can choose the wrong order, or give one to a crystal that really has none."}, "notes": ["The moments are spins alone, and a site's is that within a sphere whose radius is about 0.4 of its atom's shortest bond.", "The values with spin–orbit coupling rest on a further run, with no atom moved and the spins started along c. All the others leave it out. A small change in an actinide's spin doesn't show that the coupling matters little.", "The moments on plutonium are the spins alone, without the orbital moment, which opposes the spin and is usually as large or larger. The real moments on plutonium, and their order, may be quite different, or they may vanish.", "With spin–orbit coupling a gap in r²SCAN+U is usually too narrow, so it needn't be nearer the real one than the gap without."], "caution": "Some of these results are doubtful; see the notes after them.", "structure": {"cell": {"a": 5.788, "c": 10.296}, "sites": [["Y", "2c", "1/3", "2/3", 0.25], ["Ac", "2b", 0, 0, 0], ["Pu", "2d", "2/3", "1/3", 0.25], ["O", "12i", 0.0251, 0.3752, 0.641]], "relaxed_in": "r²SCAN+U (U = 1 eV on Pu)", "starting_structure": "a calculated one from the Alexandria database"}, "values": {"magnetic_order": "ferromagnetic", "kind_of_order_is_decided_in_this_method": false, "net_moment_μB_per_formula_unit": 2.0, "magnetisation_T": 0.16, "site_moments_μB": {"Pu": 2.13, "O": -0.08}, "with_spin_orbit": {"sizes_of_spin_moments_μB": {"Pu": 1.97}, "net_spin_moment_μB_per_formula_unit": 1.92}, "without_it_on_the_same_k_points": {"sizes_of_spin_moments_μB": {"Pu": 2.13}, "net_spin_moment_μB_per_formula_unit": 2.0}, "list_of_orders": [{"order": "parallel spins", "energy_meV_per_magnetic_atom": 0}, {"order": "spins opposed in none of the Pu–Pu pairs at 5.79 Å and half at 6.14 Å", "energy_meV_per_magnetic_atom": 0.3}, {"order": "spins opposed in none of the Pu–Pu pairs at 5.79 Å and all at 6.14 Å", "energy_meV_per_magnetic_atom": 0.6}, {"order": "spins opposed in 2/3 of the Pu–Pu pairs at 5.79 Å and 2/3 at 6.14 Å", "energy_meV_per_magnetic_atom": 2.1}]}, "ground_state": {"method": "r²SCAN+U", "program": "dft", "energy_above_hull_meV_per_atom": 105}, "notes_on_the_results": {"notes": ["By their coarse meshes of k-points, the list's energies can be several meV off.", "The magnetic order is undecided, since the lowest states are too close to rank with confidence. One of them has opposed spins and no net moment, and the values are for another.", "This is the lowest state found from seven collinear starts. The list's distances and energies, per Pu, are from rougher runs with fewer k-points, on the structure relaxed from parallel spins. With the full k-points, and relaxed only where that promised a gain, the best other state lies 0.3 meV per Pu higher. In the rougher runs, an opposed order at +0.6 meV per Pu has a gap in r²SCAN+U that is 0.09 eV wider than parallel spins'. The list leaves out further states, from +2.1 up.", "The electrons with a U may settle in several states, and this is the lowest that a search found in this cell."]}}